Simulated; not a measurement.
{"material": "amorphous SiO₂/largely crystalline HfO₂ with an oxide layer of 75% Be and 25% In", "family": "dipole layers between amorphous silica and largely crystalline hafnia", "design": {"dopant": "In", "codopant": "Be", "share": 75}, "added_cations_1e14_per_cm2": {"Be": 5.44, "In": 1.81}, "method": "Learned potentials made this structure. NEP89 quenched the two films, and PET-MAD relaxed them, and then, with every mass set to 25 u, melted the middle of the stack at 5000 K, held it at 3200 K for 4.5 ps, cooled it to 1400 K in 9 ps and then to 100 K, and relaxed it. r²SCAN at 500 eV (PAW, Γ point, dipole correction) then relaxed it for up to 12 steps, towards 0.12 eV/Å. Atoms tagged 0 stayed where the potentials put them, and those tagged 2 moved as one body. The undoped stacks' and crystalline oxides' values were calculated beforehand in the DFT code, with the same PAW files. A threshold shift is the vacuum step of a blank, which is the same stack with a layer of HfO₂, less this stack's.", "check_against_measurements": "This method missed its check: for six elements, differences between mean shifts were 0.32 V off, where 0.25 was allowed and predicting no change gives 0.44. That supports a large change's direction, and not its size. The other quantities are unchecked. No measured shift was compared for Be. No measured shift was compared for In.", "limits": "There is no silicon channel, gate metal or fixed charge, and the layer was put at the interface by hand. The potentials have no explicit long-range electrostatics. PET-MAD's energies favour large dipoles more than r²SCAN's do, so it probably exaggerates differences between layers. The slab's free faces can set its gap. The melt's height is fixed by an assumed volume for each oxide, which the added thickness mostly repeats.", "note": "This is one small glass. Its step scatters from glass to glass by 0.6 to 1.2 V, depending on the layer, so only the mean of many is a prediction. A state's shares are as the DFT code divides it among the atoms, and another division would give other shares.", "zero_of_the_shifts": "The blank only adds HfO₂ to HfO₂, which should shift nothing, yet its vacuum step lies 0.26 ± 0.05 V from that of the stack with no layer, for an unknown cause. So the zero of these shifts is unsure by about that much, and those from the blank were mostly more negative than the measured ones.", "threshold_shift_of_all_cells_V": {"mean": 0.143, "standard_error": 0.076, "cells": 128, "mean_from_the_stack_with_no_layer": 0.407}, "r2SCAN": {"vacuum_step_hafnia_less_silica_eV": -1.958, "slab_gap_eV": 2.595, "highest_filled_state_shares": {"O": 0.92, "Si": 0.0, "Hf": 0.05, "In": 0.0, "Be": 0.02}, "lowest_empty_state_shares": {"O": 0.52, "Si": 0.02, "Hf": 0.05, "In": 0.37, "Be": 0.04}, "threshold_shift_V": 0.34, "largest_force_left_eV_per_angstrom": 0.266, "dopants": {"Be": {"effective_coordination_number": 3.19, "oxygen_bond_angstrom": 1.578, "share_of_its_oxygens_on_Si": 0.5, "share_of_its_oxygens_on_Hf": 0.5}, "In": {"effective_coordination_number": 4.16, "oxygen_bond_angstrom": 2.108, "share_of_its_oxygens_on_Si": 0.38, "share_of_its_oxygens_on_Hf": 0.62}}, "Si_O_Si_bridges": 40, "oxygens_on_one_Si": 16, "O_O_bonds": 0}, "structure_from_the_learned_potentials": {"cell_angstrom": [10.5, 10.5, 28.0], "elements": "O O O O Si O Si O O O O O Si O O Si Si Si O Si Si O O O Si O Si O O Si O O O Si O O O O O Si Si O O Si O O O O O Si Si O O O O O O Si Si O Si O O O Si Si O O Si O O Si O O Hf Hf O O O O O O O O O Hf Hf O Hf O Hf Hf Hf Hf O O Hf O Hf O O O O O O O O Hf Hf O Hf Hf Hf O O O Hf O O O O O O Hf O Hf O O O O O O Hf Hf O O O Hf O O O O Hf Hf In Be O O O O Be O O O Be In O Be Be Be O", "tags": "10110000110111101011100100001110110111110001000101110100000011100101001011211212112221121211122221221211121222221122222121121111121221211112221211111111111111111", "positions_angstrom": [[2.905, 7.813, 10.47], [8.443, 6.073, 7.783], [6.129, 4.362, 11.542], [5.587, 10.368, 12.021], [9.724, 2.888, 8.265], [2.887, 0.908, 7.969], [4.263, 3.494, 6.937], [10.034, 6.24, 5.773], [0.714, 9.105, 10.12], [7.988, 10.152, 18.051], [4.219, 4.968, 6.27], [9.496, 6.156, 10.273], [3.276, 1.857, 9.237], [4.264, 5.582, 10.373], [0.388, 3.864, 11.225], [7.697, 0.242, 5.794], [8.517, 8.471, 14.283], [8.454, 5.959, 6.15], [6.679, 1.872, 10.538], [9.181, 2.279, 17.543], [5.72, 5.853, 10.99], [3.634, 6.554, 8.132], [2.22, 6.694, 5.968], [5.154, 9.32, 14.69], [1.938, 1.7, 6.883], [7.77, 4.581, 5.56], [6.352, 8.117, 6.054], [4.83, 7.526, 5.91], [7.801, 4.045, 9.661], [5.797, 0.529, 10.551], [8.159, 2.949, 12.312], [3.028, 2.708, 6.181], [8.897, 8.825, 8.965], [8.225, 5.638, 9.348], [8.655, 2.882, 7.077], [9.756, 1.975, 9.676], [5.558, 7.053, 12.071], [0.24, 0.153, 14.339], [1.98, 2.073, 10.211], [0.455, 2.279, 10.784], [7.491, 9.409, 8.437], [9.236, 10.458, 5.351], [0.541, 7.594, 7.868], [7.987, 5.705, 14.091], [6.641, 9.567, 5.322], [3.904, 3.24, 8.529], [10.012, 4.357, 8.899], [6.571, 9.906, 9.683], [6.643, 8.289, 7.637], [3.098, 6.416, 9.65], [7.245, 3.303, 10.991], [1.782, 9.477, 12.408], [7.672, 0.173, 7.428], [8.758, 8.949, 15.756], [0.144, 10.117, 7.636], [0.609, 8.67, 5.467], [5.844, 3.1, 6.766], [0.024, 8.908, 8.716], [0.727, 7.261, 6.268], [7.322, 1.73, 5.242], [0.26, 5.101, 10.154], [0.19, 1.298, 12.093], [1.71, 5.583, 9.659], [1.306, 0.767, 5.711], [0.179, 10.134, 6.005], [1.581, 8.336, 11.294], [0.671, 2.4, 7.684], [6.866, 4.582, 14.102], [3.73, 6.478, 6.534], [7.495, 7.1, 5.508], [4.348, 0.991, 10.048], [7.357, 3.101, 6.149], [2.758, 3.669, 17.309], [0.269, 9.925, 16.86], [7.468, 7.19, 22.33], [1.232, 3.652, 18.612], [7.352, 7.326, 14.066], [8.616, 1.941, 22.758], [9.986, 7.952, 13.824], [8.942, 3.692, 20.945], [2.963, 10.177, 17.929], [2.552, 8.766, 15.393], [3.366, 5.437, 22.755], [0.968, 3.688, 20.752], [0.929, 8.94, 22.71], [1.11, 0.216, 18.561], [5.968, 8.708, 13.006], [8.617, 8.939, 22.758], [6.214, 3.712, 18.57], [6.217, 3.693, 20.745], [3.748, 5.563, 17.309], [4.025, 8.872, 16.693], [1.204, 7.145, 18.698], [7.468, 3.691, 22.331], [3.372, 8.944, 22.754], [6.176, 8.942, 22.699], [4.808, 8.943, 21.224], [5.262, 3.929, 16.902], [10.06, 8.941, 21.236], [3.371, 1.941, 22.754], [8.71, 5.689, 15.521], [3.688, 3.691, 20.937], [5.157, 0.292, 16.889], [3.692, 5.182, 15.415], [0.249, 8.92, 19.184], [3.692, 7.191, 20.945], [0.297, 7.062, 16.838], [4.807, 1.943, 21.224], [7.471, 0.189, 22.331], [0.927, 1.942, 22.712], [10.059, 1.942, 21.237], [2.221, 3.689, 22.334], [6.299, 0.261, 18.612], [7.502, 5.249, 18.416], [8.94, 7.194, 20.939], [6.171, 5.442, 22.702], [2.221, 7.191, 22.335], [6.218, 7.189, 20.743], [0.97, 7.194, 20.751], [2.26, 5.391, 18.865], [3.691, 0.193, 20.938], [1.502, 1.477, 16.696], [8.196, 7.582, 17.887], [2.226, 0.19, 22.336], [10.104, 1.766, 18.869], [6.379, 7.091, 18.598], [7.155, 1.84, 14.268], [7.616, 2.316, 18.051], [2.235, 1.942, 19.095], [0.924, 5.445, 22.703], [5.412, 8.949, 18.991], [8.614, 5.443, 22.754], [4.805, 5.44, 21.226], [3.398, 1.736, 17.312], [6.175, 1.944, 22.698], [5.058, 1.972, 19.02], [5.044, 5.472, 19.081], [9.156, 5.79, 17.388], [10.301, 5.608, 19.118], [8.944, 0.191, 20.945], [0.97, 0.19, 20.755], [6.219, 0.19, 20.745], [0.634, 8.605, 15.491], [10.055, 5.444, 21.23], [5.498, 0.884, 14.868], [4.371, 3.83, 15.539], [5.278, 7.185, 16.948], [7.902, 9.634, 13.314], [6.872, 6.363, 9.938], [9.901, 3.773, 17.432], [8.526, 8.987, 17.282], [2.916, 7.484, 17.71], [0.861, 7.004, 11.866], [4.076, 2.273, 15.309], [0.953, 0.122, 12.904], [8.975, 1.146, 13.553], [9.4, 1.564, 16.116], [0.292, 0.812, 15.922], [7.243, 3.243, 13.58], [10.145, 6.769, 12.726], [9.054, 5.733, 12.905]]}, "structure_after_r2SCAN": {"cell_angstrom": [10.5, 10.5, 28.0], "elements": "O O O O Si O Si O O O O O Si O O Si Si Si O Si Si O O O Si O Si O O Si O O O Si O O O O O Si Si O O Si O O O O O Si Si O O O O O O Si Si O Si O O O Si Si O O Si O O Si O O Hf Hf O O O O O O O O O Hf Hf O Hf O Hf Hf Hf Hf O O Hf O Hf O O O O O O O O Hf Hf O Hf Hf Hf O O O Hf O O O O O O Hf O Hf O O O O O O Hf Hf O O O Hf O O O O Hf Hf In Be O O O O Be O O O Be In O Be Be Be O", "tags": "10110000110111101011100100001110110111110001000101110100000011100101001011211212112221121211122221221211121222221122222121121111121221211112221211111111111111111", "positions_angstrom": [[2.929, 7.991, 10.265], [8.443, 6.073, 7.783], [6.182, 4.61, 11.602], [5.897, 10.617, 12.088], [9.724, 2.888, 8.265], [2.887, 0.908, 7.969], [4.263, 3.494, 6.937], [10.034, 6.24, 5.773], [0.673, 9.175, 10.132], [8.846, 10.746, 18.005], [4.219, 4.968, 6.27], [9.528, 6.184, 10.282], [3.306, 1.846, 9.238], [4.316, 5.856, 10.503], [0.455, 3.919, 11.205], [7.697, 0.242, 5.794], [9.045, 8.73, 14.332], [8.454, 5.959, 6.15], [6.611, 2.101, 10.477], [10.191, 2.855, 17.397], [5.803, 6.101, 11.061], [3.634, 6.554, 8.132], [2.22, 6.694, 5.968], [5.846, 9.689, 14.674], [1.938, 1.7, 6.883], [7.77, 4.581, 5.56], [6.352, 8.117, 6.054], [4.83, 7.526, 5.91], [7.723, 4.198, 9.585], [5.89, 0.676, 10.545], [8.26, 3.22, 12.144], [3.028, 2.708, 6.181], [8.893, 8.805, 8.953], [8.219, 5.755, 9.353], [8.655, 2.882, 7.077], [9.78, 2.002, 9.696], [5.841, 7.31, 12.16], [1.048, 0.408, 14.33], [2.016, 2.09, 10.2], [0.497, 2.338, 10.774], [7.491, 9.409, 8.437], [9.236, 10.458, 5.351], [0.541, 7.594, 7.868], [8.374, 5.939, 14.318], [6.641, 9.567, 5.322], [3.904, 3.24, 8.529], [10.012, 4.357, 8.899], [6.636, 10.002, 9.702], [6.643, 8.289, 7.637], [3.122, 6.506, 9.648], [7.218, 3.512, 10.963], [2.061, 9.611, 12.275], [7.672, 0.173, 7.428], [9.295, 9.626, 15.627], [0.144, 10.117, 7.636], [0.609, 8.67, 5.467], [5.844, 3.1, 6.766], [0.024, 8.908, 8.716], [0.727, 7.261, 6.268], [7.322, 1.73, 5.242], [0.282, 5.125, 10.116], [0.375, 1.4, 12.132], [1.744, 5.645, 9.689], [1.306, 0.767, 5.711], [0.179, 10.134, 6.005], [1.697, 8.471, 11.21], [0.671, 2.4, 7.684], [7.241, 4.765, 14.249], [3.73, 6.478, 6.534], [7.495, 7.1, 5.508], [4.378, 0.981, 10.072], [7.357, 3.101, 6.149], [3.584, 4.214, 17.107], [1.028, 10.345, 16.816], [8.488, 7.719, 22.284], [2.194, 4.227, 18.557], [7.845, 7.579, 14.217], [9.636, 2.469, 22.711], [10.503, 8.07, 14.031], [9.962, 4.22, 20.898], [3.853, 10.584, 17.926], [3.309, 9.183, 15.35], [4.386, 5.965, 22.709], [1.988, 4.216, 20.706], [1.949, 9.468, 22.664], [2.052, 0.678, 18.477], [6.501, 8.951, 12.976], [9.637, 9.467, 22.712], [7.236, 4.255, 18.537], [7.237, 4.221, 20.699], [4.741, 5.996, 17.18], [4.849, 9.322, 16.631], [2.161, 7.617, 18.638], [8.488, 4.219, 22.285], [4.392, 9.472, 22.708], [7.196, 9.47, 22.653], [5.828, 9.471, 21.178], [6.27, 4.511, 16.881], [11.08, 9.47, 21.189], [4.391, 2.47, 22.708], [9.058, 5.912, 15.76], [4.707, 4.219, 20.891], [5.98, 0.774, 16.79], [4.837, 5.775, 15.291], [1.233, 9.41, 19.138], [4.712, 7.72, 20.898], [1.148, 7.518, 16.786], [5.827, 2.471, 21.178], [8.491, 0.718, 22.285], [1.947, 2.471, 22.666], [11.079, 2.47, 21.19], [3.241, 4.218, 22.288], [7.117, 0.747, 18.533], [8.511, 5.84, 18.583], [9.96, 7.722, 20.893], [7.191, 5.97, 22.656], [3.241, 7.719, 22.289], [7.238, 7.718, 20.697], [1.99, 7.722, 20.705], [3.258, 5.885, 18.848], [4.711, 0.722, 20.892], [2.55, 1.754, 16.408], [9.133, 8.15, 17.777], [3.246, 0.719, 22.29], [11.092, 2.293, 18.701], [7.325, 7.626, 18.56], [7.937, 2.174, 14.411], [8.652, 3.002, 17.866], [3.178, 2.469, 18.892], [1.943, 5.974, 22.657], [6.321, 9.455, 18.99], [9.634, 5.972, 22.708], [5.825, 5.969, 21.18], [4.276, 2.313, 17.098], [7.195, 2.472, 22.652], [6.089, 2.519, 18.983], [6.02, 6.005, 19.034], [10.046, 6.302, 17.385], [11.277, 6.092, 19.07], [9.964, 0.719, 20.899], [1.99, 0.718, 20.709], [7.239, 0.718, 20.699], [1.418, 9.033, 15.39], [11.075, 5.972, 21.184], [6.148, 1.258, 14.694], [5.772, 4.519, 15.264], [6.222, 7.748, 16.925], [8.468, 9.779, 13.206], [6.922, 6.564, 9.951], [10.948, 4.326, 17.275], [9.402, 9.6, 17.199], [3.809, 7.89, 17.575], [1.06, 7.15, 11.87], [5.125, 2.91, 15.207], [1.384, 0.337, 12.768], [9.639, 1.234, 13.96], [10.404, 2.077, 15.982], [1.227, 1.181, 15.835], [7.798, 3.477, 13.551], [10.553, 6.869, 12.933], [9.456, 5.84, 13.158]]}, "run_times": ["melt and quench of 2 cells with the learned potential PET-MAD, 64 runs (161 atoms): 4,097 to 6,039 s each on 4 vCPUs (AMD EPYC).", "r²SCAN relaxation, 128 runs (161 atoms): 120 to 942 s each on 16 vCPUs (AMD EPYC, Intel Xeon).", "HSE06 single point, 4 runs (161 atoms): 430 to 622 s each on 16 vCPUs (AMD EPYC)."]}